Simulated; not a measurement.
{"title": "A matched pair for the selective deposition of HfO₂: HfCl₄, with aniline as the inhibitor, on oxidised Cu and on SiO₂", "precursor": "HfCl₄ [hafnium tetrachloride]", "inhibitor": "aniline", "co-reactant": "H₂O [water]", "series": ["Selective deposition: HfCl₄ [hafnium tetrachloride], after aniline, on two surfaces. The first is each member in turn, and the second is amorphous SiO₂ with 4.1 OH per nm²", "Selective deposition: HfCl₄ [hafnium tetrachloride], after each inhibitor, on two surfaces. The first is Cu₂O(100) with 5.6 bridging OH per nm² (a model of copper's native oxide), and the second is amorphous SiO₂ with 4.1 OH per nm²"], "method": "Plane-wave PAW DFT, on periodic slabs. Learned potentials quenched any glass and proposed the poses and paths, and r²SCAN+rVV10 refined the lowest, so it gives the structures, bond lengths and charges. The other functionals' energies are single points on those structures, with hybrids only where the slab has a gap. A lower pose or path may exist, and only a few sorts of first reaction were searched. On a layer those were up to three sorts at what is left of the surface, and one attack on the inhibitor.", "known_errors": "Such calculations failed our test of whether they predict a measured selectivity. A kinetic rule, which we fixed beforehand, turned their energies into a call of growth on one surface, on the other, or with no selectivity. It was right for 22 of 50 published cases (44%), where always saying “no selectivity” is right for 25. Of the 25 selective cases it got 6 and had 3 backwards, and it called 9 of the other 25 selective. Where all the functionals agreed it was right for 19 of 38. On 24 further cases it got 11, as does that same guess. This tests the slabs, the energies and that rule together, and says nothing of any one energy's accuracy. The simpler comparisons of rates that are given here weren't tested themselves, and neither they nor the methods' agreement should be read as a forecast of whether or where a film grows. Each surface is one small, ideal patch, which is taken to stay as it is. A rate is that of the most reactive site that was found, however scarce, so a face with few such sites can seem as reactive as one with many. Steps, grain boundaries, dirt, later reactions, the precursor's decomposition in the gas and the growth of nuclei are left out, so a ratio of first steps' rates isn't a film's selectivity. This method's transition states missed our check against measurements: r²SCAN+rVV10 put 18 of 19, mostly of small molecules on silicon and metals, lower against the gas than experiments do, and was off by 0.38 eV on average (76% of their mean size, or 3.7 decades in a rate at 250 °C), and rev-vdW-DF2 by 0.30 eV (59%). A second check judged r²SCAN+rVV10's mean errors by pass marks that we fixed beforehand. Its measurements are mostly of small molecules, and its desorptions mostly of weakly bound ones, near 200 K. The 55 free-energy barriers to desorption from metals were 22% off, mostly too high, which passes, but is no better than guessing one value for all (rev-vdW-DF2 was 30% off, mostly too low, and misses). Without Au and Ag r²SCAN+rVV10's error is 32%, which would miss. The 31 on bare oxides and graphite were 18% off, which passes (rev-vdW-DF2 was 29% off, and misses). The 20 prefactors of desorption were 1.5 decades off, mostly too high, which only just passes, but is no better than guessing one value for all. The 16 free-energy barriers to a first reaction on metals were 26% off, mostly too low, which misses (rev-vdW-DF2 was 26% off, mostly too low, and misses). The 14 free-energy barriers to a layer's decomposition on metals were 51% off, mostly too high, which misses, and is no better than guessing one value for all (rev-vdW-DF2 was 50% off, and misses). The worst was four times too high, in a perfect layer that left its fragments no free site, and 3 more layers gave no value. The 10 chances that a precursor reacts at a collision were 4.2 decades off, too high in 8, which misses, and is no better than guessing one value for all (rev-vdW-DF2 was 4.0 decades off, too high in 8, and misses). About half of those references are our estimates from the dose that saturates a face, whereas the calculation is for its best site. The 12 chances that H₂ or CH₄ reacts at a collision with a metal were 1.6 decades off, too high in 12, which passes (rev-vdW-DF2 was 1.0 decades off, too high in 10, and passes). The 43 full layers' densities were 27% off, which misses. On metals the outcome was right for 42 of 43 molecules that react on heating, and 18 of 27 that leave whole, which misses. Another 5 of its slowest cases hadn't ended. No rate was checked for a precursor of Mo, Ru or Hf, on a native oxide, or for any precursor on a layer. The SiO₂ slab isn't in its lowest form. The values here count from the slab as it was prepared, unless they say otherwise.", "definitions": "Energies are electronic ones, in eV, with no zero-point term. A binding energy, a top and a reaction energy count from the surface and the molecule apart, and are negative where they lie lower. A reaction's top is its highest saddle, or what stands in for one, and its products may lie higher still. Its barrier is that top above the whole molecule's bound state, as it's given. No barrier was searched between that state and the gas or a path's start, so the desorption barrier is taken as the binding's size. A reaction's values are those of the site where its path was followed, and its product may lie lower at another. A table of the fastest reaction's rates takes each method's own fastest at each temperature. But on a layer each reaction's way in from the gas was followed too, and gives the top where it's the harder step. A layer's loss counts from the intact layer, with any co-reactant apart. It's that of one of the better-held molecules, so a weaker one may go sooner, and the last ones later. A method that has no value for it is given r²SCAN+rVV10's in the fates. Those and the uptakes are a freshly dosed layer's, before any co-reactant. A star marks what is bound to the surface, and ·H a molecule or ligand that has taken up a hydrogen.", "rates": {"about": "Rates are by transition-state theory, from each named method's energies on r²SCAN+rVV10's structures, with a value for each temperature. The spread is the range of the methods' logarithms. rev-vdW-DF2 and optB88-vdW are close kin, so their agreement shows little. Gases are ideal, with their translation, rigid rotation, symmetry number and spin. Calculated vibrations are r²SCAN+rVV10's harmonic ones, of the whole molecule and of the surface's light atoms that it engages. A small imaginary one counts as real, and any under 50 cm⁻¹ is raised to that. Vibrations from the clean face are r²SCAN+rVV10's harmonic ones for the same sort of state without the inhibitor, so they leave out any entropy that crowding takes. Estimated vibrations come from a rule of ours, which turns a gas's rigid motions into soft vibrations and is fitted to calculated ones, so their prefactors are only typical ones. On 919 calculated states, most of them outside that fit, it misses the free energy's thermal part by 12% on average (about 13-fold in a rate at 280 °C), and by far more with bulky ligands, so it's shifted to match a like calculated state where there is one. Every site is taken to cover 0.2 nm², to match the calculated one, to ignore its neighbours and to trap each molecule that strikes it while it's empty. Desorption follows from that by detailed balance. “At once” marks a constant over kT/h, about 10¹³ s⁻¹, where this theory fails and no spread is given. A reaction's rate is how fast an unreacted site is converted for good, if that were its only reaction. A product can fall back until its by-product leaves, or until a further step uses it up, which is assumed to take a second. Only the time that a site spends unreacted is counted, so a rate can exceed that step's. A layer's group that leaves as a molecule counts as lost only once it's in the gas. The rate includes the wait for a molecule, so it can't exceed the collisions, and methods that all reach that limit may still differ on the barrier. Tunnelling, other conformers and a weakly bound molecule's free gliding are left out, so the spread isn't the whole error. These are single steps on an ideal face, and not rates of growth.", "celsius": [150, 250, 350], "pressures_Pa": {"precursor": 10, "inhibitor": 100, "co-reactant": 100}}, "surfaces": {"oxidised Cu": {"is": "Cu₂O(100) with 5.6 bridging OH per nm² (a model of copper's native oxide)", "note": "A real native oxide is disordered, can have Cu(II) at its top, and has the metal beneath it. This slab has none of those, and no Cu that lacks a bond.", "slab's_band_edges_from_the_vacuum_eV": {"r²SCAN+rVV10": {"highest_filled": -4.15, "lowest_empty": -3.0}, "HSE06-D3(BJ)": {"highest_filled": -4.9, "lowest_empty": -2.5}}}, "SiO₂": {"is": "amorphous SiO₂ with 4.1 OH per nm²", "note": "This is one patch of 1.5 nm² of one glass, whose sites differ from each other and from other patches'. It has strained small rings, and hollows about 5 Å deep.", "slab's_band_edges_from_the_vacuum_eV": {"r²SCAN+rVV10": {"highest_filled": -8.15, "lowest_empty": -1.93}, "HSE06-D3(BJ)": {"highest_filled": -9.09, "lowest_empty": -1.75}}}}, "precursor_on_the_clean_surfaces": {"oxidised Cu": {"cell": "1.43 nm², 120 atoms before the gas, 1×1 k-points and 540 eV", "whole_molecule": {"held_by": "2 bonds between its Hf and the face's O and 2 hydrogen bonds between its Cl and the face's H", "shortest_distances_Å": {"its Hf to the face's O": 2.3, "its Cl to the face's H": 2.31}, "its_most_stretched_bond": "Hf–Cl, by 6%", "bader_charge_of_the_bound_molecule_e": -0.11, "binding_energy_eV": {"r²SCAN+rVV10": -1.81, "rev-vdW-DF2": -1.35, "optB88-vdW": -1.54, "HSE06-D3(BJ)": -1.92, "spread": "0.57 eV (31%)"}, "vibrations": "calculated", "desorption": {"log10_prefactor_per_second_at_250_C": 17.1, "log10_rate_constant_per_second": {"r²SCAN+rVV10": [-3.2, 0.7, 3.3], "rev-vdW-DF2": [2.3, 5.2, 7.1], "optB88-vdW": [0.0, 3.3, 5.5], "HSE06-D3(BJ)": [-4.5, -0.3, 2.5], "spread": [6.8, 5.5, 4.6]}}}, "fastest_reaction_by_r²SCAN+rVV10_at_250_C": {"equation": "O–H* + HfCl₄ → O–HfCl₃* + HCl", "sort": "exchange of its Cl with the face's O–H", "lengths_at_its_top_Å": {"O–H, parting": 1.74, "H–Cl, forming": 1.33, "Hf–O, forming": 2.01}, "reaction_energy_with_the_by_product_in_the_gas_eV": {"r²SCAN+rVV10": -0.87, "rev-vdW-DF2": -0.58, "optB88-vdW": -0.71, "HSE06-D3(BJ)": -0.97, "spread": "0.39 eV (45%)"}, "desorption_barrier_of_the_by_product_eV": "The products lie under 0.1 eV higher apart than where the path ended, which may be a strained state.", "vibrations": "calculated and estimated", "log10_prefactor_per_second_at_250_C": 13.2}, "other_reactions": [{"equation": "HfCl₄ → HfCl₃* + Cl*, with one of the face's OH pulled off it and onto the Hf", "r²SCAN+rVV10": {"reaction_energy_eV": -2.0}, "notes_on_the_results": {"doubts": ["At 250 °C its product mostly falls back.", "A path with a saddle 0.17 eV lower was passed over, for its poorer product or its other stages."]}}]}, "SiO₂": {"cell": "1.45 nm², 101 atoms before the gas, 1×1 k-points and 540 eV", "whole_molecule": {"held_by": "2 bonds between its Hf and the face's O and 2 hydrogen bonds between its Cl and the face's H", "shortest_distances_Å": {"its Hf to the face's O": 2.32, "its Cl to the face's H": 2.36}, "its_most_stretched_bond": "Hf–Cl, by 6%", "bader_charge_of_the_bound_molecule_e": -0.04, "binding_energy_eV": {"r²SCAN+rVV10": -1.32, "rev-vdW-DF2": -1.03, "optB88-vdW": -1.28, "HSE06-D3(BJ)": -1.36, "ωB97M-V": -1.44, "spread": "0.41 eV (31%)"}, "vibrations": "calculated", "desorption": {"log10_prefactor_per_second_at_250_C": 17.4, "log10_rate_constant_per_second": {"r²SCAN+rVV10": [3.0, 5.7, 7.6], "rev-vdW-DF2": [6.4, 8.5, 9.9], "optB88-vdW": [3.5, 6.2, 8.0], "HSE06-D3(BJ)": [2.5, 5.4, 7.3], "ωB97M-V": [1.6, 4.6, 6.7], "spread": [4.8, 3.9, 3.2]}}}, "fastest_reaction_by_r²SCAN+rVV10_at_250_C": {"equation": "O–H* + HfCl₄ → O–HfCl₃* + HCl", "sort": "exchange of its Cl with the face's O–H", "lengths_at_its_top_Å": {"O–H, parting": 1.39, "H–Cl, forming": 1.43, "Hf–O, forming": 2.1}, "reaction_energy_with_the_by_product_in_the_gas_eV": {"r²SCAN+rVV10": -0.56, "rev-vdW-DF2": -0.43, "optB88-vdW": -0.59, "HSE06-D3(BJ)": -0.66, "ωB97M-V": -0.67, "spread": "0.24 eV (43%)"}, "desorption_barrier_of_the_by_product_eV": {"r²SCAN+rVV10": 0.5, "rev-vdW-DF2": 0.4, "optB88-vdW": 0.49, "HSE06-D3(BJ)": 0.43, "ωB97M-V": 0.49, "spread": "0.10 eV (20%)"}, "vibrations": "calculated", "log10_prefactor_per_second_at_250_C": 12.5}}}, "inhibitor_on_the_clean_surfaces": {"oxidised Cu": {"cell": "1.43 nm², 120 atoms before the gas, 1×1 k-points and 540 eV", "whole_molecule": {"held_by": "1 hydrogen bond between its N and the face's H and 1 hydrogen bond between its H and the face's O", "shortest_distances_Å": {"its N to the face's H": 1.93, "its H to the face's O": 2.15}, "bader_charge_of_the_bound_molecule_e": 0.03, "binding_energy_eV": {"r²SCAN+rVV10": -0.91, "rev-vdW-DF2": -0.76, "optB88-vdW": -0.91, "HSE06-D3(BJ)": -0.97, "spread": "0.21 eV (23%)"}, "vibrations": "calculated", "desorption": {"log10_prefactor_per_second_at_250_C": 17.4, "log10_rate_constant_per_second": {"r²SCAN+rVV10": [7.9, 9.7, 10.9], "rev-vdW-DF2": [9.6, 11.1, 12.1], "optB88-vdW": [7.9, 9.7, 10.9], "HSE06-D3(BJ)": [7.2, 9.1, 10.5], "spread": [2.4, 2.0, 1.6]}}}, "fastest_reaction_by_r²SCAN+rVV10_at_250_C": {"equation": "OH* + aniline → NHPh* + H₂O", "sort": "condensation of its N–H with the face's O–H group", "lengths_at_its_top_Å": {"N–H, parting": 1.35, "H–O, forming": 1.15, "Cu–N, forming": 1.93}, "desorption_barrier_of_the_by_product_eV": {"r²SCAN+rVV10": 0.61, "rev-vdW-DF2": 0.49, "optB88-vdW": 0.53, "HSE06-D3(BJ)": 0.52, "spread": "0.12 eV (20%)"}, "vibrations": "calculated", "log10_prefactor_per_second_at_250_C": 12.3}, "other_reactions": [{"equation": "aniline → NHPh* + H*, by N–H scission", "r²SCAN+rVV10": {"reaction_energy_eV": -0.92}, "notes_on_the_results": {"doubts": ["At 250 °C its product mostly falls back."]}}]}, "SiO₂": {"cell": "1.45 nm², 101 atoms before the gas, 1×1 k-points and 540 eV", "whole_molecule": {"held_by": "1 hydrogen bond between its N and the face's H", "shortest_distances_Å": {"its N to the face's H": 1.73}, "bader_charge_of_the_bound_molecule_e": 0.11, "binding_energy_eV": {"r²SCAN+rVV10": -1.13, "rev-vdW-DF2": -1.03, "optB88-vdW": -1.3, "HSE06-D3(BJ)": -1.16, "ωB97M-V": -1.17, "spread": "0.27 eV (24%)"}, "vibrations": "calculated", "desorption": {"log10_prefactor_per_second_at_250_C": 17.4, "log10_rate_constant_per_second": {"r²SCAN+rVV10": [5.1, 7.5, 9.0], "rev-vdW-DF2": [6.3, 8.5, 9.9], "optB88-vdW": [3.1, 5.8, 7.7], "HSE06-D3(BJ)": [4.7, 7.2, 8.8], "ωB97M-V": [4.7, 7.1, 8.7], "spread": [3.2, 2.7, 2.2]}}}, "fastest_reaction_by_r²SCAN+rVV10_at_250_C": {"equation": "OH* + aniline → NHPh* + H₂O", "doubts": ["Some of these results are doubtful; see the notes after them."], "sort": "condensation of its N–H with the face's O–H group", "lengths_at_its_top_Å": {"N–H, parting": 1.34, "O–H, parting": 1.34, "Si–N, forming": 1.85, "H–O, forming": 1.18}, "desorption_barrier_of_the_by_product_eV": {"r²SCAN+rVV10": 0.5, "rev-vdW-DF2": 0.38, "optB88-vdW": 0.46, "HSE06-D3(BJ)": 0.39, "ωB97M-V": 0.47, "spread": "0.12 eV (24%)"}, "vibrations": "calculated", "log10_prefactor_per_second_at_250_C": 11.8, "notes_on_the_results": {"doubts": ["An approximate top stands in for its transition state, so its rate is rough.", "Its top is a saddle that a separate search of ours found, and wasn't converged again here."]}}, "other_reactions": [{"equation": "aniline → NHPh* + H*, by N–H scission, opening one of the face's Si–O bonds", "r²SCAN+rVV10": {"reaction_energy_eV": -0.46}, "notes_on_the_results": {"doubts": ["At 250 °C its product mostly falls back."]}}]}}, "inhibitor_layers": {"oxidised Cu": {"form": "a layer of C₆H₆N from aniline, held by N–Cu bonds, in place of some of the face's OH (aniline + OH* → C₆H₆N* + H₂O)", "molecules_in_the_cell": 6, "molecules_per_nm2": 4.2, "height_Å": 4.6, "bonds_to_the_face": {"N–Cu": {"for_each_molecule": 2.0, "mean_Å": 1.89}}, "share_of_the_face_hidden_from_above": 0.95, "widest_opening_from_above_Å": 1.1, "widest_opening_with_one_missing_Å": 2.6, "face's_protons_left_in_the_cell": {"O–H": 2}, "energy_of_adding_the_first_eV": {"r²SCAN+rVV10": -0.31, "rev-vdW-DF2": -0.23, "optB88-vdW": -0.31, "HSE06-D3(BJ)": -0.48, "spread": "0.25 eV (81%)"}, "loss_by_heat": {"equation": "C₆H₆N* + H* → aniline", "doubts": ["The step C₆H₆N* + H* → aniline uses up a cell's 2 remaining acidic H, so by itself it can take at most 2 of its 6 molecules, and only thins the layer.", "Some of these results are doubtful; see the notes after them."], "note": "In r²SCAN+rVV10 its top is crossed far faster than this, and the rate is set by the escape of what leaves.", "reaction_energy_with_the_by_product_adsorbed_eV": {"r²SCAN+rVV10": 1.37, "rev-vdW-DF2": 1.28, "optB88-vdW": 1.32, "HSE06-D3(BJ)": 2.01, "spread": "0.73 eV (53%)"}, "reaction_energy_with_the_by_product_in_the_gas_eV": {"r²SCAN+rVV10": 3.2, "rev-vdW-DF2": 2.89, "optB88-vdW": 3.17, "HSE06-D3(BJ)": 4.08, "spread": "1.19 eV (37%)"}, "vibrations": "calculated", "log10_rate_per_molecule_per_second": {"r²SCAN+rVV10": [-18.6, -11.4, -6.6], "rev-vdW-DF2": [-14.9, -8.5, -4.2], "optB88-vdW": [-18.2, -11.1, -6.4], "HSE06-D3(BJ)": [-29.0, -19.9, -13.8], "spread": [14.1, 11.4, 9.6]}, "notes_on_the_results": {"doubts": ["A stretch of its way has no located saddle, and a higher one may lie there."]}}, "loss_by_H₂O": {"equation": "C₆H₆N* + H₂O → aniline + OH*", "doubts": ["Where a top has no imaginary vibration, its softest one is taken as the reaction's.", "Some of these results are doubtful; see the notes after them."], "reaction_energy_with_the_by_product_in_the_gas_eV": {"r²SCAN+rVV10": 0.57, "rev-vdW-DF2": 0.52, "optB88-vdW": 0.68, "HSE06-D3(BJ)": 0.76, "spread": "0.24 eV (42%)"}, "vibrations": "calculated", "log10_rate_per_molecule_per_second": {"r²SCAN+rVV10": [-8.3, -6.3, -5.0], "rev-vdW-DF2": [-8.8, -6.8, -5.4], "optB88-vdW": [-8.4, -6.4, -5.1], "HSE06-D3(BJ)": [-11.2, -8.7, -6.9], "spread": [2.9, 2.4, 1.9]}, "notes_on_the_results": {"doubts": ["A stretch of its way has no located saddle, and a higher one may lie there.", "Its top has no imaginary vibration among the atoms that were moved, so it's very flat, or needs more of the face to move."]}}}, "SiO₂": {"form": "a layer of C₆H₆N from aniline, held by N–Si bonds, in place of some of the face's OH (aniline + OH* → C₆H₆N* + H₂O)", "molecules_in_the_cell": 5, "molecules_per_nm2": 3.4, "height_Å": 3.9, "bonds_to_the_face": {"N–Si": {"mean_Å": 1.7}}, "hydrogen_bonds": {"the face's O–H to its N": {"for_each_molecule": 0.2, "mean_Å": 1.78}, "its N–H to the face's O": {"for_each_molecule": 0.2, "mean_Å": 2.17}}, "share_of_the_face_hidden_from_above": 0.81, "widest_opening_from_above_Å": 3.2, "widest_opening_with_one_missing_Å": 4.3, "energy_of_adding_the_first_eV": {"r²SCAN+rVV10": 0.11, "rev-vdW-DF2": 0.12, "optB88-vdW": -0.07, "HSE06-D3(BJ)": -0.05, "ωB97M-V": 0.0, "spread": "0.19 eV (173%)"}, "notes_on_the_results": {"doubts": ["By r²SCAN+rVV10 this form wouldn't be taken up in 100 s at 100 Pa and then stay for a second, between 100 and 300 °C, so the layer may not form.", "At 200 °C, with the inhibitor at 100 Pa and what it gives off at 0.1 Pa, this layer's free energy is about 0.4 eV a cell above that of a layer of 1 molecule, by r²SCAN+rVV10 and a lone molecule's thermal terms. So it would fill only with more of the inhibitor, or less of that gas."]}}}, "precursor_on_a_full_layer": {"oxidised Cu": {"cell": "1.43 nm², with 186 atoms in the slab and its layer, 1×1 k-points and a cutoff of 540 eV", "not_searched": ["The products of scission of its Hf–Cl bond didn't keep their bonds as DFT relaxed them."], "whole_molecule": {"held_by": "no bond or hydrogen bond, going by distances", "shortest_distances_Å": {"its Hf to an inhibitor's C": 2.94}, "height_of_its_Hf_above_the_undisturbed_layer's_highest_heavy_atom_Å": 1.9, "bader_charge_of_the_bound_molecule_e": -0.06, "binding_energy_eV": {"r²SCAN+rVV10": -0.5, "rev-vdW-DF2": -0.35, "optB88-vdW": -0.54, "HSE06-D3(BJ)": -0.55, "spread": "0.20 eV (40%)"}, "vibrations": "estimated", "desorption": {"log10_prefactor_per_second_at_250_C": 16.5, "log10_rate_constant_per_second": {"r²SCAN+rVV10": [11.8, 12.7, "at once"], "rev-vdW-DF2": ["at once", "at once", "at once"], "optB88-vdW": [11.4, 12.4, 13.0], "HSE06-D3(BJ)": [11.2, 12.3, 12.9]}}}, "other_reactions": [{"equation": "O–H* + HfCl₄ → O–HfCl₃* + HCl", "r²SCAN+rVV10": {"reaction_energy_with_the_by_product_in_the_gas_eV": 0.87}}]}, "SiO₂": "It wasn't calculated, since this layer isn't shown to stay at any of these temperatures, by any of the methods."}, "precursor_on_a_layer_with_one_molecule_missing": {"oxidised Cu": {"cell": "1.43 nm², with 175 atoms in the slab and its layer, 1×1 k-points and a cutoff of 540 eV", "whole_molecule": {"held_by": "bonding of its Hf to the face's O, bonding of its Hf to an inhibitor's C and hydrogen bonding of its Cl to the face's H", "shortest_distances_Å": {"its Cl to the face's H": 2.36, "its Hf to an inhibitor's C": 2.82, "its Hf to the face's O": 2.27}, "height_of_its_Hf_above_the_undisturbed_layer's_highest_heavy_atom_Å": -1.8, "bader_charge_of_the_bound_molecule_e": -0.14, "binding_energy_eV": {"r²SCAN+rVV10": -1.39, "rev-vdW-DF2": -0.96, "optB88-vdW": -1.24, "HSE06-D3(BJ)": -1.41, "spread": "0.45 eV (32%)"}, "vibrations": "estimated", "desorption": {"log10_prefactor_per_second_at_250_C": 17.2, "log10_rate_constant_per_second": {"r²SCAN+rVV10": [0.7, 3.9, 6.0], "rev-vdW-DF2": [5.7, 7.9, 9.4], "optB88-vdW": [2.4, 5.3, 7.2], "HSE06-D3(BJ)": [0.5, 3.7, 5.8], "spread": [5.2, 4.2, 3.6]}}}, "fastest_reaction_by_r²SCAN+rVV10_at_250_C": {"equation": "O–H* + HfCl₄ → O–HfCl₃* + HCl", "sort": "exchange of its Cl with the face's O–H", "lengths_at_its_top_Å": {"O–H, parting": 1.65, "H–Cl, forming": 1.35, "Hf–O, forming": 1.99}, "reaction_energy_with_the_by_product_in_the_gas_eV": {"r²SCAN+rVV10": -0.58, "rev-vdW-DF2": -0.35, "optB88-vdW": -0.55, "HSE06-D3(BJ)": -0.67, "spread": "0.32 eV (55%)"}, "desorption_barrier_of_the_by_product_eV": {"r²SCAN+rVV10": 0.17, "rev-vdW-DF2": 0.09, "optB88-vdW": 0.17, "HSE06-D3(BJ)": 0.06, "spread": "0.11 eV (65%)"}, "vibrations": "calculated and estimated", "log10_prefactor_per_second_at_250_C": 13.1}}, "SiO₂": "It wasn't calculated, since this layer isn't shown to stay at any of these temperatures, by any of the methods."}, "comparison": {"about": "These are calculated steps on ideal slabs, and no forecast of whether or where a film grows, even where the methods agree. A rule that we built on such steps called 22 of 50 published cases of selective deposition rightly (44%), where always saying “no selectivity” gets 25. What follows comes from the same states as the rates above. The precursor's uptake is how often an empty site gains it for at least a second. Where the bound molecule stays that long, every collision is assumed to count, less any that a calculated saddle before that state turns back. Otherwise it's the collisions times the chance of its likeliest reaction that leaves its central atom there. It has a range where a product can fall back or carry that atom off, or where the whole molecule, if it ignored its neighbours, would fill most sites but leaves within a second, as the further step that uses that state up takes a second or no time. Where r²SCAN+rVV10 has a by-product leave within that second, its calculated exit is the further step, and gives no range. By our own criterion the inhibitor stays where a lone molecule takes the layer's form within 100 s at 100 Pa, and then can't return to the gas within a second. A form that loses an H to a metal, or an acidic one to a bare metallic nitride's N or a metal's adsorbed O (whose hop to the metal is assumed), stays instead unless it's over 0.2 eV uphill in free energy, with that H adsorbed or gone as H₂ at 0.1 Pa, and always where we lack the H's energy. The layer is then taken to be complete, unless heat removes one of its molecules, or takes one over the top of a scission on a metal (other than a β hydrogen's), within a second, which may only thin it, and the precursor then has no rate. Nor has it where a form that wouldn't last crosses such a top, or loses one of two fragments other than H, sooner than it returns to the gas. Otherwise, where no form stays the surface is taken to be clean, though a few molecules may still break there, and where only another form does, whose layer wasn't calculated, the precursor has no rate. A layer is full by our own cut-off on what a further molecule gains, and a missing molecule's site is as it was before the inhibitor came. Further bonds, cross-links and reactions of a molecule's leftover ligands are left out, and only a few sorts of loss were searched. A form that has given off a by-product is assumed not to return, though on a hydroxylated oxide it might, by taking a neighbouring OH's proton.", "the_inhibitor's_fate": {"oxidised Cu": {"r²SCAN+rVV10": ["stays", "stays", "stays"], "rev-vdW-DF2": ["stays", "stays", "stays"], "optB88-vdW": ["stays", "stays", "stays"], "HSE06-D3(BJ)": ["stays", "stays", "stays"]}, "SiO₂": {"r²SCAN+rVV10": ["reacts too slowly to stay", "reacts too slowly to stay", "reacts too slowly to stay"], "rev-vdW-DF2": ["reacts too slowly to stay", "reacts too slowly to stay", "reacts too slowly to stay"], "optB88-vdW": ["reacts too slowly to stay", "reacts too slowly to stay", "reacts too slowly to stay"], "HSE06-D3(BJ)": ["reacts too slowly to stay", "reacts too slowly to stay", "reacts too slowly to stay"], "ωB97M-V": ["reacts too slowly to stay", "reacts too slowly to stay", "reacts too slowly to stay"]}}, "log10_of_the_precursor's_uptake_on_oxidised Cu_over_that_on_SiO₂": {"without the inhibitor": {"r²SCAN+rVV10": [0.0, 0.0, 0.0], "rev-vdW-DF2": [0.0, 0.3, 0.7], "optB88-vdW": [0.0, 0.0, 0.0], "HSE06-D3(BJ)": [0.0, 0.0, 0.0], "spread": [0.0, 0.3, 0.7]}}, "at_250_C": {"the inhibitor": "By r²SCAN+rVV10, on oxidised Cu the inhibitor stays, and on SiO₂ it reacts too slowly to stay. On SiO₂ the inhibitor would react in about 10^4.9 s, so a longer dose or a slightly lower barrier would leave some of it. On SiO₂ the inhibitor's own barrier is rough, as its top is no saddle.", "without the inhibitor": "By r²SCAN+rVV10, on oxidised Cu the precursor is taken up by reacting (O–H* + HfCl₄ → O–HfCl₃* + HCl), at about 10^4 s⁻¹. On SiO₂ the precursor is taken up by reacting (O–H* + HfCl₄ → O–HfCl₃* + HCl), at about 10^4 s⁻¹. Its calculated uptake is within tenfold on the two by all 4 methods. It's over 1 s⁻¹ on both by all 4 methods."}}}